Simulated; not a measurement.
{"formula": "VF3·3H2O", "space_group": "R3m", "property": "relaxed structure and formation energy", "method": {"name": "r²SCAN+U+rVV10 (U = 1 eV on V)", "program": "dft", "known_error": "On molecular and organic crystals with hydrogen in our tests, none with a Hubbard U, it put 14 formation energies 0.1 eV per atom below their measured enthalpies, and made volumes 5% too small, on average. Its competing phases and elements may have used any of our builds. Put on one zero, their energies agreed within 0.13 meV per atom in nine of ten, but about one magnetic run in fifty ended in another state."}, "notes": ["The hull is built from a list of measured and predicted phases of these elements, in the same method. Most of those were relaxed by a learned potential and then loosely by DFT, which in a few left the potential's cell as it was.", "The energies of the metals with a U, and of O₂, F₂ and Cl₂, each have a shift that is fitted to measured formation enthalpies.", "In our tests on fluorides of Cr and Co, the method favoured the metal's higher valence by about 0.2 eV per metal atom, which bears on the energy above the hull.", "The formation energy leaves out zero-point energy, which matters with so much hydrogen.", "The formation energy is relative to V's fitted energy, O₂'s fitted energy, H₂ molecules and F₂'s fitted energy.", "Our list of phases has no other structure of this formula, so none was compared.", "Its gap is called direct or indirect in the zone of the magnetic cell, which is twice as large as the crystal's primitive cell and folds its bands.", "In our tests on oxides, the gap in r²SCAN with a U missed measured ones by 0.5 eV on average, and was about as often too wide as too narrow.", "r²SCAN+U+rVV10 can choose the wrong magnetic order, or give one to a crystal that really has none."], "caution": "Some of these results are doubtful; see the notes after them.", "values": {"formation_energy_eV_per_atom": -1.752, "energy_above_hull_meV_per_atom": 0, "band_gap_eV": 2.15, "gap_is_direct": false, "least_direct_gap_eV": 2.18, "density_g_per_cm3": 2.31, "volume_Å3_per_atom": 8.97, "magnetic_order": "antiferromagnetic", "kind_of_order_is_decided_in_this_method": false, "net_moment_μB_per_formula_unit": 0.0, "dimensions_of_bonding": 0, "is_polar": true, "nearest_neighbours_Å": {"O–H": 0.99, "H–F": 1.6, "V–F": 1.93}, "neighbours": {"V": "3 F at 1.93 Å and 3 O at 2.01 Å [VF₃O₃ octahedron]", "O": "2 H at 0.99 Å (111° apart) and 1 V at 2.01 Å", "H": "1 O at 0.99 Å, facing 1 F at 1.60 Å (O–H···F 173°)", "F": "2 H at 1.60 Å (bonded to other atoms) and 1 V at 1.93 Å"}, "lowest_mixture_of_other_formulas": [{"formula": "VF3·2H2O", "space_group": "P2_1/c", "share_of_atoms": 0.769, "formation_energy_eV_per_atom": -1.949}, {"formula": "H2O", "space_group": "R-3", "share_of_atoms": 0.231, "formation_energy_eV_per_atom": -1.085, "structure_is_from": "the Materials Project"}], "energy_above_that_mixture_meV_per_atom": -3}, "structure": {"cell": {"a": 7.259, "c": 7.666}, "sites": [["V", "3a", 0, 0, 0], ["O", "9b", 0.1308, 0.8692, 0.1509], ["H", "18c", 0.0618, 0.3476, 0.1691], ["F", "9b", 0.2053, 0.7947, 0.5272]], "relaxed_in": "r²SCAN+U+rVV10 (U = 1 eV on V)", "before_relaxation": {"source": "a calculated one from the Materials Project", "space_group": "R3m", "cell": {"a": 7.257, "c": 8.51}, "sites": [["V", "3a", 0, 0, 0], ["O", "9b", 0.1327, 0.8673, 0.1378], ["H", "18c", 0.0599, 0.3474, 0.1642], ["F", "9b", 0.2033, 0.7967, 0.5357]]}}, "notes_on_the_results": {"notes": ["DFT reaches this structure both by itself and after a learned potential has taken the relaxation's first steps. No distortion of lower symmetry was looked for, except any that an order of spins or orbitals brings, so the crystal may be unstable against one.", "The lowest orders that were compared lie within 1 meV per magnetic atom of each other, so in this method the crystal would order only below about 10 K, if at all, unless other pairs of spins couple more strongly.", "The strongest bonds, judged by their lengths, form separate VO₃H₆F₃ groups, and the shortest contact between those is H–F at 1.60 Å. Between atoms other than H it is O–F at 2.59 Å.", "The magnetic order is undecided, since the lowest states are too close to rank with confidence.", "The gap depends on the order: in r²SCAN+U+rVV10 and on the same k-points, another state, with a net moment of 2.0 μB per formula unit, has a gap that is 0.16 eV narrower.", "Occupations of the d shells' natural orbitals, out of 1 for each spin, with U = 1 eV on V: V, majority 0.99 × 2, 0.21 × 2, 0.12 and minority 0.19 × 2, 0.09, 0.06 × 2.", "The electrons with a U may settle in several states, and this is the lowest that a search found in this cell."]}, "run_times": {"relaxation_and_ground_state": ["The learned potential PET-OMat, first guess at the structure, which DFT may not use (13 atoms): 9 s on 4 vCPUs (Intel Xeon).", "r²SCAN+U+rVV10 single point, 12 runs: from 5 s (13 atoms, 108 k-points, light settings) to 14 s (13 atoms, 256 k-points, spin-polarised, light settings) on 4 vCPUs (AMD EPYC), summing to 2.2 min.", "r²SCAN+U+rVV10 single point, 6 runs (spin-polarised, light settings): from 6 s to 15 s (both of those: 26 atoms, 128 k-points) on 16 vCPUs (AMD EPYC), summing to 60 s.", "r²SCAN+U+rVV10 search for the lowest filling of the orbitals, 3 runs (spin-polarised, light settings): from 12 s (26 atoms, 16 k-points) to 24 s (13 atoms, 3×3×3 k-mesh) on 4 vCPUs (AMD EPYC), summing to 55 s.", "r²SCAN+U+rVV10 relaxation, 8 runs (spin-polarised): from 8 s (13 atoms, 108 k-points, 2 steps) to 22 s (26 atoms, 50 k-points, 11 steps) on 16 vCPUs (AMD EPYC), summing to 99 s.", "r²SCAN+U+rVV10 relaxation (13 atoms, 54 k-points, spin-polarised, 2 steps): 15 s on 4 vCPUs (AMD EPYC).", "r²SCAN+U+rVV10 single point with band energies, 2 runs (26 atoms, 175 k-points, spin-polarised): 19 s (bands at 37 k-points) and 21 s (bands at 61 k-points) on 16 vCPUs (AMD EPYC).", "Together these used 67 vCPU-minutes."]}}